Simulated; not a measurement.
{"formula": "YOF", "space_group": "R-3m", "property": "a dopant's or impurity's charge states, levels and formation energy", "of": {"defect": "S on F's site"}, "series": ["Guests on F's site in YOF (R-3m)", "S on F's site in different crystals"], "results": {"r²SCAN": {"method": {"name": "r²SCAN supercell at one k-point, searched from several starting structures in PBEsol, corrected for its size, and set against HSE06's band edges, with the energies of the states that are stable or nearly so from a larger supercell of 132 atoms", "program": "VASP 6.6.1 for the supercells and the alignment of the band edges, and our DFT code for the host's permittivities, gap in HSE06 and competing phases, with our own scripts for the search, the relaxations and the size correction", "known_error": "As it's run here, 23 levels of single acceptors were 0.20 eV from measured ones on average, or 48% of their mean depth, and mostly too deep. It gave no value for 1 more, which may be the harder ones. The tests of the method as it's run here weren't blind: the calculation, and our rules for which values count, were refined after results on those cases had been seen, though nothing was fitted to them. With earlier builds and no larger supercell, a blind test missed our pass mark on 15 acceptors, whose depths were 0.20 eV from measured ones on average (75% of the mean depth), and mostly too large. Formation energies were checked only for 8 interstitial 3d metals in Si, and were 0.43 eV (16%) from measured ones on average, and mostly too low.", "formation_energies": "They are VASP's, all lowered by 0.10 eV, which is our DFT code's difference from it on single points at a charge of −1, each with its own elements. That is because VASP's PAW files here are lighter. At a charge of +5 the shifted energy still lies about 0.11 eV above our DFT code's."}, "values": {"host_band_gap_in_HSE06_eV": 6.64, "stable_charges": [5, 3, 1, -1], "further_charges_may_be_stable": true, "transition_levels": [{"charges": "+5/+3", "above_valence_band_eV": 1.9, "below_conduction_band_eV": 4.74}, {"charges": "+3/+1", "above_valence_band_eV": 1.91, "below_conduction_band_eV": 4.73}, {"charges": "+1/-1", "above_valence_band_eV": 2.39, "below_conduction_band_eV": 4.25}], "formation_energy_with_fermi_level_at_valence_band_top_eV": {"+5": -6.46, "+4": -3.8, "+3": -2.66, "+2": -0.3, "+1": 1.15, "0": 3.79, "-1": 5.92}, "formation_energy_with_fermi_level_in_mid_gap_eV": 2.61, "growth_for_these_energies": {"favours_the_defect": "most", "chemical_potentials_from_elements_at_0_K_eV": {"S": -0.01, "F": -3.85}, "in_equilibrium_with": ["solid Y₂O₂(SO₄) (structure by analogy)", "solid Y₂O₂S from the Materials Project", "solid Y₃O₂F₅ (structure by analogy)"]}, "capture_of_a_carrier": {"charge_before": 0, "captures": "electron", "zero_phonon_line_eV": 4.5, "relaxation_energy_eV": 1.19, "mean_phonon_energy_meV": 52, "huang_rhys_factor": 23.0, "classical_barrier_to_nonradiative_capture_eV": 2.29, "emission_peak_if_radiative_eV": 3.31, "emission_width_at_300_K_eV": 0.67}}, "bader_charges": {"method": "Bader's partition of r²SCAN's density in our DFT code, on VASP's structures and spins, in units of e. They are usually much smaller than formal charges.", "by_the_cell's_charge": {"+5": {"guest": 2.45, "atom_that_it_replaces": -0.85, "nearest_neighbours": [{"element": "O", "count": 3, "mean_charge": -1.38, "in_the_perfect_crystal": -1.44}]}, "+3": {"guest": 1.06, "atom_that_it_replaces": -0.85, "nearest_neighbours": [{"element": "O", "count": 2, "mean_charge": -1.29, "in_the_perfect_crystal": -1.44}]}, "+1": {"guest": -0.24, "atom_that_it_replaces": -0.85, "nearest_neighbours": [{"element": "O", "count": 1, "mean_charge": -1.21, "in_the_perfect_crystal": -1.44}]}, "−1": {"guest": -1.29, "atom_that_it_replaces": -0.85, "nearest_neighbours": [{"element": "Y", "count": 4, "mean_charge": 2.21, "in_the_perfect_crystal": 2.29}, {"element": "O", "count": 3, "mean_charge": -1.43, "in_the_perfect_crystal": -1.44}, {"element": "F", "count": 3, "mean_charge": -0.85, "in_the_perfect_crystal": -0.85}]}}}, "second_code": {"method": "Our DFT code repeated the stable states in r²SCAN as single points on VASP's structures and spins, with its own PAW files and its own energies of the elements. It then searched each for a lower electronic state, with the spin free and the atoms held. The structures, the band edges, any change in a larger supercell and any hydrogen-like estimate are taken from the first calculation, so those aren't checked.", "levels_above_valence_band": {"(+5/+3)": {"VASP_eV": 1.9, "dft_eV": 1.94, "difference_as_percent_of_the_gap": 0.6}, "(+3/+1)": {"VASP_eV": 1.91, "dft_eV": 1.92, "difference_as_percent_of_the_gap": 0.3}, "(+1/−1)": {"VASP_eV": 2.39, "dft_eV": 2.38, "difference_as_percent_of_the_gap": -0.1}}, "formation_energy_from_the_elements_in_mid_gap": {"VASP_eV": 6.55, "dft_eV": 6.45, "difference_as_percent": -1.5}, "search_by_charge": {"+5": "It found no state more than 0.05 eV lower.", "+3": "It found no state more than 0.05 eV lower.", "+1": "It found no state more than 0.05 eV lower.", "−1": "It found no state more than 0.05 eV lower."}}, "g0w0": {"method": "Our DFT code ran G₀W₀ from r²SCAN, without spin–orbit coupling, on the host's own cell, with a k-mesh of 8×8×4, and on the defect's closed shells, with the supercell's 66 sites and one k-point. A closed shell's quasiparticle gives the level with the atoms held, and our own code corrects that for the cell's size, taking its charge as a point. VASP's energy of the relaxation that follows is added where an electron leaves, and subtracted where one arrives. A level that takes several electrons at once is the mean of its steps. These levels weren't converged in the cell's size or checked against measurements, and a d or f level can depend strongly on the functional from which G₀W₀ starts.", "host's_gap_eV": 7.62, "levels": {"(+5/+3)": {"r²SCAN's_level_as_percent_of_HSE06's_gap": 29, "G₀W₀'s_level_above_its_valence_band_eV": 2.24, "as_percent_of_its_gap": 29, "steps": [{"from_charge": 5, "to_charge": 4, "G₀W₀'s_level_with_the_atoms_held_eV": 5.43, "r²SCAN's_relaxation_energy_eV": 2.27, "change_in_a_larger_supercell_eV": 0.08}, {"from_charge": 3, "to_charge": 4, "G₀W₀'s_level_with_the_atoms_held_eV": 0.01, "r²SCAN's_relaxation_energy_eV": 1.32, "doubt": "Relaxed from its copy nearest the initial structure, the final state lies 0.07 eV higher in this supercell, so the relaxation energy is unsure by at least that difference.", "change_in_a_larger_supercell_eV": -0.1}]}, "(+3/+1)": {"r²SCAN's_level_as_percent_of_HSE06's_gap": 29, "G₀W₀'s_level_above_its_valence_band_eV": 2.26, "as_percent_of_its_gap": 30, "steps": [{"from_charge": 3, "to_charge": 2, "G₀W₀'s_level_with_the_atoms_held_eV": 6.0, "r²SCAN's_relaxation_energy_eV": 3.17, "change_in_a_larger_supercell_eV": 0.13}, {"from_charge": 1, "to_charge": 2, "G₀W₀'s_level_with_the_atoms_held_eV": 0.65, "r²SCAN's_relaxation_energy_eV": 0.94, "change_in_a_larger_supercell_eV": -0.03}]}, "(+1/−1)": {"r²SCAN's_level_as_percent_of_HSE06's_gap": 36, "G₀W₀'s_level_above_its_valence_band_eV": 2.8, "as_percent_of_its_gap": 37, "steps": [{"from_charge": 1, "to_charge": 0, "G₀W₀'s_level_with_the_atoms_held_eV": 6.03, "r²SCAN's_relaxation_energy_eV": 2.84}, {"from_charge": -1, "to_charge": 0, "G₀W₀'s_level_with_the_atoms_held_eV": 1.52, "r²SCAN's_relaxation_energy_eV": 0.95, "change_in_a_larger_supercell_eV": -0.08}]}}}}, "HSE06": {"method": {"name": "HSE06 supercell at one k-point, with the atoms relaxed from where r²SCAN left them after a search in PBEsol, and corrected for its size, with r²SCAN's changes of energy in a larger supercell of 132 atoms", "program": "Our DFT code, after the semilocal runs in VASP 6.6.1, with our own scripts for the search, the relaxations and the size correction", "known_error": "As it's run here, 22 levels of single acceptors were 0.12 eV from measured ones on average, or 29% of their mean depth. It gave no value for 2 more, which may be the harder ones. The tests of the method as it's run here weren't blind: the calculation, and our rules for which values count, were refined after results on those cases had been seen, though nothing was fitted to them."}, "values": {"host_band_gap_eV": 6.64, "stable_charges": [5, 1, -1], "further_charges_may_be_stable": true, "transition_levels": [{"charges": "+5/+1", "above_valence_band_eV": 2.05, "below_conduction_band_eV": 4.58}, {"charges": "+1/-1", "above_valence_band_eV": 2.47, "below_conduction_band_eV": 4.17}]}}, "DD-RSH-CAM": {"method": {"name": "DD-RSH-CAM supercell at one k-point, with the atoms relaxed from where r²SCAN left them after a search in PBEsol, and corrected for its size, with r²SCAN's changes of energy in a larger supercell of 132 atoms", "program": "Our DFT code, after the semilocal runs in VASP 6.6.1, with our own scripts for the search, the relaxations and the size correction", "known_error": "As it's run here, 20 levels of single acceptors were 0.53 eV from measured ones on average, or 122% of their mean depth, and mostly too deep. We count that as a miss. It gave no value for 4 more, which may be the harder ones. The tests of the method as it's run here weren't blind: the calculation, and our rules for which values count, were refined after results on those cases had been seen, though nothing was fitted to them."}, "values": {"host_band_gap_eV": 8.52, "stable_charges": [5, 1, -1], "further_charges_may_be_stable": true, "transition_levels": [{"charges": "+5/+1", "above_valence_band_eV": 3.35, "below_conduction_band_eV": 5.17}, {"charges": "+1/-1", "above_valence_band_eV": 3.64, "below_conduction_band_eV": 4.89}]}}}, "agreement": "The functionals r²SCAN, HSE06 and DD-RSH-CAM agree that this defect can turn positive (a donor level) or negative (an acceptor level), but not on its charges: in r²SCAN it is stable at a charge of +5, +3, +1 and −1; in HSE06 and DD-RSH-CAM at +5, +1 and −1. A level counts here however deep it is, and needn't dope the crystal. Further charges may be stable in each. Of the levels that can be compared, (+5/+1) differs most: HSE06 and DD-RSH-CAM put it 31% and 39% of the way up their gaps, and differ by 8% of the gap. These results aren't independent: the hybrids start from r²SCAN's structures and spins, or from each other's, and try no other charge, and r²SCAN takes HSE06's band edges.", "formation_energy_from_the_elements_in_mid_gap": {"about": "The guest comes from its element at 0 K, and any atom that it replaces returns to its own, so no compound limits their chemical potentials. The Fermi level is in the middle of HSE06's gap, and each method has its own lowest charge there. The elements have r²SCAN's structures and magnetic orders in each method, but for weak moments and moves worth under 0.05 eV, and any change that r²SCAN found in a larger supercell is added in each. Unless it's noted otherwise, the r²SCAN and rev-vdW-DF2 values are VASP's, shifted by our DFT code's difference from it on single points in r²SCAN. The HSE06 value comes from the same code and supercells as its levels, with no dispersion forces. The rev-vdW-DF2 value comes from single points in VASP on r²SCAN's structures and spins, at each charge within 0.5 eV of the lowest in r²SCAN. HSE06's and rev-vdW-DF2's formation energies haven't been checked against measurements.", "r²SCAN": {"program": "VASP, shifted towards our DFT code", "charge": -1, "energy_eV": 6.45}, "HSE06": {"program": "our DFT code", "charge": -1, "energy_eV": 6.27, "by_charge_with_fermi_level_at_valence_band_top_eV": {"+5": -3.57, "+1": 4.65, "−1": 9.59}}, "rev-vdW-DF2": {"program": "VASP, shifted towards our DFT code", "charge": -1, "energy_eV": 6.16}, "agreement": {"on_the_sign": "they agree", "spread_eV": 0.29, "spread_as_percent_of_the_mean_size": 5}}, "explaining_quantities": {"about": "These are for the first supercell, and the charges that came out stable, except those whose energy is only an estimate. Each functional relaxes from the last one's structure, and stops once it's predicted to gain under 8 meV more (16 in r²SCAN, after its first step), so distances may be a few hundredths of an Å off its own minimum, or still the last one's. One k-point can split bonds that should be equal, by as much as 6% for a soft centre in a narrow gap, and so a splitting of that size doesn't show a real distortion. A guest's move off its site may be false too. Orbitals are Kohn–Sham ones at the supercell's one k-point, which misses the band edges, and count from that functional's own valence-band top with no correction for the cell's charge, so they aren't transition levels. The nearest atoms needn't all be bonded.", "host_band_edges_on_r²SCAN's_structure_with_the_mean_potentials_aligned": {"r²SCAN": {"valence_band_top_eV": 0.0, "conduction_band_bottom_eV": 5.5}, "HSE06": {"valence_band_top_eV": -0.74, "conduction_band_bottom_eV": 5.89}}, "host_static_permittivity_in_r²SCAN_principal_values": [11.8, 12.6, 12.6], "r²SCAN": {"moments_and_shares": "within VASP's atomic spheres", "nearest_atoms_of_the_replaced_atom_Å": {"Y": [2.42, 2.43, 2.43, 2.43], "F": [2.58, 2.58, 2.58], "O": [2.72, 2.72, 2.72]}, "by_charge": {"+5": {"nearest_atoms_Å": {"O": [1.56, 1.56, 1.57, 2.78, 2.79, 2.81], "Y": [2.69, 2.92, 2.94], "F": [2.84]}, "guest_off_its_site_Å": 2.25, "largest_move_of_a_host_atom_Å": 0.84, "the_cell's_moment_μB": 0, "highest_filled_orbital": {"eV": -0.03, "percent_on_the_guest": 0}, "lowest_empty_orbital": {"eV": 4.62, "percent_on_the_guest": 24}}, "+3": {"nearest_atoms_Å": {"O": [1.61, 1.63, 2.95], "Y": [2.59, 2.68, 2.78, 2.84], "F": [2.73, 2.76, 2.8]}, "guest_off_its_site_Å": 0.36, "largest_move_of_a_host_atom_Å": 1.03, "the_cell's_moment_μB": 0, "highest_filled_orbital": {"eV": 0.94, "percent_on_the_guest": 36}, "lowest_empty_orbital": {"eV": 4.62, "percent_on_the_guest": 30}}, "+1": {"nearest_atoms_Å": {"O": [1.73, 3.01, 3.02], "Y": [2.49, 2.51, 2.79, 2.95], "F": [2.7, 2.73, 2.86]}, "guest_off_its_site_Å": 0.66, "largest_move_of_a_host_atom_Å": 0.38, "the_cell's_moment_μB": 0, "highest_filled_orbital": {"eV": 0.97, "percent_on_the_guest": 40}, "lowest_empty_orbital": {"eV": 4.03, "percent_on_the_guest": 31}}, "-1": {"no_atom_moved_in_this_functional": true, "nearest_atoms_Å": {"Y": [2.49, 2.55, 2.55, 2.55], "F": [2.74, 2.75, 2.77], "O": [2.89, 2.92, 2.92]}, "guest_off_its_site_Å": 0.12, "largest_move_of_a_host_atom_Å": 0.24, "the_cell's_moment_μB": 0, "highest_filled_orbital": {"eV": 1.19, "percent_on_the_guest": 42}, "lowest_empty_orbital": {"eV": 5.6, "percent_on_the_guest": 0}}}}, "HSE06": {"moments_and_shares": "Hirshfeld's and Voronoi's, in our DFT code", "nearest_atoms_of_the_replaced_atom_Å": {"Y": [2.43, 2.43, 2.43, 2.43], "F": [2.59, 2.59, 2.59], "O": [2.72, 2.72, 2.72]}, "by_charge": {"+5": {"nearest_atoms_Å": {"O": [1.54, 1.55, 1.55, 2.79, 2.8, 2.82], "Y": [2.69, 2.94, 2.96], "F": [2.83]}, "guest_off_its_site_Å": 2.25, "largest_move_of_a_host_atom_Å": 0.85, "the_cell's_moment_μB": 0, "highest_filled_orbital": {"eV": -0.05, "percent_on_the_guest": 0}, "lowest_empty_orbital": {"eV": 6.07, "percent_on_the_guest": 31}}, "+1": {"nearest_atoms_Å": {"O": [1.72, 3.01, 3.02], "Y": [2.5, 2.5, 2.81, 2.96], "F": [2.7, 2.74, 2.87]}, "guest_off_its_site_Å": 0.67, "largest_move_of_a_host_atom_Å": 0.39, "the_cell's_moment_μB": 0, "highest_filled_orbital": {"eV": 1.14, "percent_on_the_guest": 50}, "lowest_empty_orbital": {"eV": 5.4, "percent_on_the_guest": 42}}, "-1": {"no_atom_moved_in_this_functional": true, "nearest_atoms_Å": {"Y": [2.5, 2.55, 2.55, 2.56], "F": [2.74, 2.76, 2.77], "O": [2.89, 2.92, 2.92]}, "guest_off_its_site_Å": 0.12, "largest_move_of_a_host_atom_Å": 0.24, "the_cell's_moment_μB": 0, "highest_filled_orbital": {"eV": 1.4, "percent_on_the_guest": 56}, "lowest_empty_orbital": {"eV": 6.72, "percent_on_the_guest": 1}}}}, "DD-RSH-CAM": {"moments_and_shares": "Hirshfeld's and Voronoi's, in our DFT code", "nearest_atoms_of_the_replaced_atom_Å": {"Y": [2.43, 2.43, 2.43, 2.43], "F": [2.59, 2.59, 2.59], "O": [2.72, 2.72, 2.72]}, "by_charge": {"+5": {"nearest_atoms_Å": {"O": [1.52, 1.52, 1.52, 2.8, 2.82, 2.83], "Y": [2.69, 2.94, 2.96], "F": [2.84]}, "guest_off_its_site_Å": 2.25, "largest_move_of_a_host_atom_Å": 0.87, "the_cell's_moment_μB": 0, "highest_filled_orbital": {"eV": -0.03, "percent_on_the_guest": 17}, "lowest_empty_orbital": {"eV": 8.2, "percent_on_the_guest": 26}}, "+1": {"nearest_atoms_Å": {"O": [1.69, 3.03, 3.05], "Y": [2.5, 2.51, 2.82, 2.98], "F": [2.72, 2.76, 2.89]}, "guest_off_its_site_Å": 0.69, "largest_move_of_a_host_atom_Å": 0.41, "the_cell's_moment_μB": 0, "highest_filled_orbital": {"eV": 1.42, "percent_on_the_guest": 55}, "lowest_empty_orbital": {"eV": 7.54, "percent_on_the_guest": 40}}, "-1": {"nearest_atoms_Å": {"Y": [2.53, 2.57, 2.57, 2.57], "F": [2.77, 2.78, 2.79], "O": [2.89, 2.92, 2.93]}, "guest_off_its_site_Å": 0.11, "largest_move_of_a_host_atom_Å": 0.26, "the_cell's_moment_μB": 0, "highest_filled_orbital": {"eV": 1.69, "percent_on_the_guest": 61}, "lowest_empty_orbital": {"eV": 8.6, "percent_on_the_guest": 1}}}}}, "structure": {"host": {"relaxed_in": "r²SCAN", "relaxed_by": "our DFT code", "cell": {"a": 3.796, "c": 18.899}, "sites": [["Y", "6c", 0, 0, 0.2415], ["O", "6c", 0, 0, 0.1213], ["F", "6c", 0, 0, 0.3695]], "starting_structure": "a measured one from the Crystallography Open Database"}, "defect_in_r²SCAN": {"supercell_vectors_Å": [[7.592, -6.575, 0.0], [-7.592, -2.192, 6.3], [-1.898, -7.671, -6.3]], "the_16_nearest_atoms_from_the_guest_by_charge_Å": {"+5": [["O", 1.18, 0.27, -0.98], ["O", -1.25, 0.28, -0.9], ["O", 0.03, 1.33, 0.83], ["Y", -0.06, 2.18, -1.58], ["O", 1.99, -1.59, 1.13], ["O", -0.03, -2.72, -0.64], ["O", -2.0, -1.63, 1.13], ["F", -0.03, -0.46, 2.8], ["Y", -2.1, 0.41, 1.99], ["Y", 2.05, 0.42, 2.06], ["Y", 1.99, -1.92, -1.16], ["Y", -2.07, -1.93, -1.13], ["Y", -0.03, -2.73, 1.7], ["F", -0.03, 1.62, -3.66], ["O", -0.06, 3.98, -0.56], ["F", 1.91, 2.76, -2.2]], "+3": [["O", -0.26, -1.36, 0.82], ["O", 1.06, 0.81, 0.94], ["Y", 2.04, -1.34, 0.87], ["Y", -0.53, 2.46, 0.93], ["F", -2.09, -1.01, -1.44], ["F", -0.31, 2.26, -1.56], ["Y", -0.37, 0.03, -2.76], ["F", 1.94, -1.39, -1.46], ["Y", -2.48, -1.04, 0.89], ["O", -2.29, 1.13, 1.49], ["F", 3.52, 0.04, -0.03], ["F", 1.56, 3.24, -0.05], ["O", 1.57, 1.02, -3.11], ["O", 1.62, -1.14, 3.06], ["F", 1.53, -3.35, 0.13], ["O", -0.25, -2.16, -3.15]], "+1": [["O", 1.08, 0.65, 1.18], ["Y", 1.5, -1.74, 0.98], ["Y", -0.77, 2.18, 0.98], ["F", -0.64, 1.99, -1.7], ["F", 1.47, -1.6, -1.64], ["Y", -0.53, -0.27, -2.73], ["F", -2.15, -1.3, -1.38], ["Y", -2.41, -1.41, 0.95], ["O", -0.53, -2.57, 1.47], ["O", -2.49, 0.82, 1.5], ["F", 3.18, -0.37, -0.08], ["F", 1.24, 2.97, -0.11], ["O", 1.37, 0.77, -3.17], ["O", 1.4, -1.42, 3.17], ["O", -0.53, 1.97, 3.17], ["Y", 3.22, 1.9, 0.79]], "-1": [["Y", 0.0, -0.01, -2.49], ["Y", -0.01, 2.22, 1.25], ["Y", -1.92, -1.11, 1.26], ["Y", 1.92, -1.11, 1.26], ["F", 0.0, 2.38, -1.36], ["F", -2.05, -1.17, -1.42], ["F", 2.07, -1.2, -1.39], ["O", 0.0, -2.24, 1.83], ["O", 1.96, 1.14, 1.84], ["O", -1.97, 1.13, 1.84], ["O", 1.89, 1.1, -2.92], ["O", 0.02, -2.19, -2.92], ["O", -1.89, 1.1, -2.94], ["F", -1.89, -3.25, 0.14], ["F", -3.77, -0.01, 0.14], ["F", 3.78, -0.02, 0.15]]}}}, "notes": {"on all the methods": ["Charges from +5 to −1 were calculated, in a supercell of 66 atoms whose images lie 10.0 Å apart. There, at one mean-value k-point, away from Γ, VASP relaxed 116 defect structures with PBEsol, and then, with r²SCAN, the best at each charge that the defect held. A relaxation stops, often at its first step in the second functional, once it is predicted to gain under 4 meV more in the first or 8 meV in the second (16 after its first step), and that gain is counted. One that runs out of steps may have up to 50 meV left. The size correction (after Kumagai and Oba) uses a static permittivity of 11.8 to 12.6 by axis. Of the structures in PBEsol, 64 began from random distortions, at charges of +5, +3, +2, +1, 0 and −1, and one of these came to no usable end. Where PBEsol left other forms near the best there, the lowest few were relaxed in r²SCAN too. Last, 15 in PBEsol began from the best structure of a nearby charge, which led to a lower state at a charge of +3. That stage, with its finds carried to nearby charges, lowered the first supercell's own state by 0.19 eV at +3. Since the first supercell's size can decide between close structures, one more of them, at a charge of +1, was relaxed in r²SCAN in a larger one too. No clearly lower state came of that.", "No charge more positive than +5 was calculated, though it may reach one, so a level may be missing, and the formation energy too high.", "At a charge of +5 it has moved so far that it is really an interstitial beside a vacancy.", "Only the nearest neighbours are listed, so longer bonds may be left out.", "Every value leaves out spin–orbit coupling, which in r²SCAN hardly changes the host's gap.", "The host was relaxed with its symmetry kept. On a coarser k-mesh that both codes took, VASP's gap with the supercell's PAW files differs from our DFT code's in HSE06 by −0.002 eV (+0.0%), and in DD-RSH-CAM by +0.013 eV (+0.2%).", "DD-RSH-CAM's share of exact exchange comes from the electronic permittivity in r²SCAN, and wasn't made self-consistent. Fitted to the screening in the random-phase approximation on r²SCAN's bands, its inverse range is 1.47 Å⁻¹.", "The search can still miss a lower structure. In 91 settled defects of a random sample, twelve further random starting structures at each charge that they held lowered the least energy at some Fermi level by over 0.1 eV in 11, in r²SCAN's first supercell. The median of those falls was 0.4 eV (17% of the gap), and the largest 1.9 eV. Counting unstable charges too, 27 of 424 states fell by over 0.1 eV. This record's values include no such further random structures.", "At a charge of +3, the search's last stage replaced its earlier state, for a gain of under 0.5 eV. That earlier state could still be the lower in a larger supercell or a hybrid.", "To scale any error here, 0.1 eV is 1.5% of this crystal's gap in HSE06. The tests and other runs of ours that the methods' notes cite mostly used earlier builds of the programs."], "on r²SCAN": ["Aligned by the mean electrostatic potential, HSE06's valence-band top lies 0.74 eV below r²SCAN's, and its conduction-band bottom 0.39 eV above r²SCAN's, whose gap is 5.50 eV with the supercell's settings. Unless it is said below, a deep level stays put while those edges move, so its depth changes by that edge's shift.", "With r²SCAN, VASP also relaxed the states that are stable or nearly so in a larger supercell, of 132 atoms whose images lie 12.8 Å apart, and corrected them likewise. That changed their energies by −0.11 eV at +5, −0.03 eV at +4, −0.13 eV at +3, −0.01 eV at +2, −0.03 eV at +1, −0.03 eV at 0 and −0.11 eV at −1. The results include those changes, while the structures and the relaxation that follows a capture are the first cell's. Any other charge takes the change of the nearest one that was repeated. Counting from the valence-band top, the first cell alone gave (+5/+1) at 1.88 eV; (+1/−1) at 2.43 eV. A still larger cell might move the formation energy by up to as much again, either way.", "The level (+5/+3) takes more than one electron at once (negative U), and there the charge +4 lies 0.76 eV higher. The level (+3/+1) takes more than one electron at once (negative U), and there the charge +2 lies 0.45 eV higher. The level (+1/−1) takes more than one electron at once (negative U), and there the charge 0 lies 0.25 eV higher.", "At a charge of −1, it has 4 Y at 2.49 to 2.55 Å, 3 F at 2.74 to 2.77 Å and 3 O at 2.89 to 2.92 Å, where F had 4 Y at 2.43 Å, 3 F at 2.58 Å and 3 O at 2.72 Å. At a charge of +1, it has 1 O at 1.73 Å, 2 Y at 2.50 Å and 2 F at 2.70 to 2.73 Å, where F had 4 Y at 2.43 Å, 3 F at 2.58 Å and 3 O at 2.72 Å (of which 2 Y are now 2.79 to 2.95 Å away, 2 O are now 3.01 Å away and 1 F is now 2.86 Å away), and lies 0.7 Å off the site. At a charge of +3, it has 2 O at 1.62 Å, 1 Y at 2.59 Å and 2 F at 2.73 to 2.76 Å, where F had 4 Y at 2.43 Å, 3 F at 2.58 Å and 3 O at 2.72 Å (of which 3 Y are now 2.68 to 2.84 Å away, 1 O is now 2.95 Å away and 1 F is now 2.80 Å away), and lies 0.4 Å off the site, and one O atom has moved 1.0 Å towards the defect's site. At a charge of +5, it has 4 O at 1.56 to 2.79 Å, where F had 4 Y at 2.43 Å, 3 F at 2.58 Å and 3 O at 2.72 Å (of which 4 Y are now 2.69 to 4.73 Å away and 3 F are now 4.00 to 4.20 Å away), and lies 2.3 Å off the site, and 2 O atoms have moved 0.8 Å towards the defect's site.", "At a charge of 0 the defect can capture an electron from the conduction-band bottom, which frees 4.50 eV. The atoms then move, by 2.5 amu^½ Å in mass-weighted distance, and give 1.19 eV to phonons, so the emission peaks at 3.31 eV. Of that relaxation, 0.43 eV is the correction for the cell's size, mostly for the ions' polarisation beyond it. The motion and its forces are only those within the cell. By the forces that set off that motion, the phonons' mean energy is 52 meV, and so the Huang–Rhys factor is 23. That makes the band 0.59 eV wide at half its height in the cold, and 0.67 eV at 300 K. The two states' parabolas cross 2.3 eV up, which is the classical barrier to capture without light. Any error in HSE06's gap passes into these energies. This capture is at the level (0/−1), 2.14 eV above the valence-band top and 4.50 eV below the conduction-band bottom. That isn't among the levels above, since the state at a charge of 0 misses being stable by 0.25 eV where it comes nearest. In that state, with one unpaired electron and 79% of the atoms' spin on one S and one O, it has 4 Y at 2.57 to 2.66 Å, 3 O at 2.59 to 2.93 Å and 3 F at 2.71 to 2.75 Å, where F had 4 Y at 2.43 Å, 3 F at 2.58 Å and 3 O at 2.72 Å. Stiff modes rule the phonons' mean energy, so the Huang–Rhys factor is a lower bound. The electron is taken from its band's edge, though by this method it first traps itself in this crystal, by perhaps 0.66 eV, which would lower the zero-phonon line by as much. In our tests of an earlier version of this method in GaN, emission peaks were 0.15 to 0.9 eV too low, or 4 to 26% of its gap.", "At a charge of +5 the correction for the cell's size is 4.3 eV. It takes the charge as a point, and hasn't been tested here at so high a charge, so what rests on that state is less sure than usual.", "F₂ and O₂ are taken as no richer than at 1000 K and 1 bar, and all else is at 0 K. With the Fermi level less than 1.29 eV above the valence-band top, or less than 0.71 eV below the conduction-band bottom, its energy is below zero, so it would form until it had pushed the Fermi level back.", "The size correction reaches 4.3 eV in the first supercell, so the energy at a charge of +5, +4 and +3 is less sure. HSE06 often makes so wide a gap too narrow, by a few tenths of an eV or, in the widest, by over 2 eV, so levels may lie further from one edge or both than is given, and one just inside the true gap may be missed. The edges' error also passes into the formation energies of charged states, and of those with a shallow or localised carrier.", "The chemical potentials rest on energies at 0 K in r²SCAN, by our DFT code, of the elements, the host and any competing phases, each relaxed within its symmetry and searched for lower magnetic states in small cells. Those phases were picked from lists of known and predicted crystals by earlier calculations and learned potentials' estimates, so one may have been missed. Unmeasured cells that seem to be only the host with a little of the guest weren't counted.", "The potentials depend on a compound of which our lists have no measured structure. If it isn't really so stable, the defect would usually cost less."], "on HSE06": ["Our DFT code then relaxed the perfect cell and seven of the defect's structures in HSE06, on the same lattice. The perfect cell's atoms moved by up to 0.01 Å, which gained 0.02 eV, and the defect's structures were given the same moves beforehand. The valence-band top and the gap of 6.64 eV are HSE06's by our DFT code for the crystal's own cell, whose atoms were relaxed likewise, but on a k-mesh and with its symmetry kept. That hardly changed the gap.", "At each structure's end our DFT code searched for a lower electronic state, with the net spin free. The atoms were held in that search, so it can miss a state that is lower only once they have moved. For the states that count it found none more than 0.03 eV lower.", "With r²SCAN, VASP also relaxed the states that are stable or nearly so in a larger supercell, of 132 atoms whose images lie 12.8 Å apart, and corrected them likewise. That changed their energies by −0.11 eV at +5, −0.03 eV at +4, −0.13 eV at +3, −0.01 eV at +2, −0.03 eV at +1, −0.03 eV at 0 and −0.11 eV at −1. HSE06 wasn't run in that cell, and its energies at those charges are given the same changes. Any other charge takes the change of the nearest one that was repeated.", "As the Fermi level rises through the gap, the defect's charge goes from +5 to +1, then −1. (+5/+1) lies 2.05 eV above the valence-band top and 4.58 eV below the conduction-band bottom. It takes more than one electron at once (negative U), and there the charge +4 lies 0.97 eV higher, +3 lies 0.02 eV higher and +2 lies 0.70 eV higher. (+1/−1) lies 2.47 eV above the valence-band top and 4.17 eV below the conduction-band bottom. It takes more than one electron at once (negative U), and there the charge 0 lies 0.42 eV higher.", "Counting from the valence-band top, the study from r²SCAN's energies, in the same gap, has (+5/+3) at 1.90 eV; (+3/+1) at 1.90 eV; (+1/−1) at 2.39 eV.", "At a charge of −1, it has 4 Y at 2.50 to 2.56 Å, 3 F at 2.74 to 2.77 Å and 3 O at 2.89 to 2.92 Å, where F had 4 Y at 2.43 Å, 3 F at 2.59 Å and 3 O at 2.72 Å. At a charge of +1, it has 1 O at 1.72 Å, 2 Y at 2.50 Å and 2 F at 2.70 to 2.74 Å, where F had 4 Y at 2.43 Å, 3 F at 2.59 Å and 3 O at 2.72 Å (of which 2 Y are now 2.81 to 2.96 Å away, 2 O are now 3.02 Å away and 1 F is now 2.87 Å away), and lies 0.7 Å off the site. At a charge of +5, it has 4 O at 1.54 to 2.80 Å, where F had 4 Y at 2.43 Å, 3 F at 2.59 Å and 3 O at 2.72 Å (of which 4 Y are now 2.69 to 4.73 Å away and 3 F are now 3.99 to 4.19 Å away), and lies 2.2 Å off the site, and 2 O atoms have moved 0.8 Å towards the defect's site.", "At a charge of +3 it can rearrange, but the best such structure that was found misses being stable by 0.02 eV where it comes nearest: it has 2 O at 1.61 Å, 1 Y at 2.59 Å and 2 F at 2.74 to 2.78 Å, where F had 4 Y at 2.43 Å, 3 F at 2.59 Å and 3 O at 2.72 Å (of which 3 Y are now 2.67 to 2.84 Å away, 1 O is now 2.95 Å away and 1 F is now 2.80 Å away), and lies 0.4 Å off the site, and one O atom has moved 1.0 Å towards the defect's site.", "The defect's own relaxation in HSE06 gained 0.05 eV at +5, 0.05 eV at +4, 0.03 eV at +3, 0.02 eV at +2, 0.01 eV at +1, 0.01 eV at 0 and 0.00 eV at −1.", "The following capture's numbers are only for information, and aren't settled, since one of its two states isn't counted as stable. At a charge of 0 the defect can capture an electron from the conduction-band bottom, which frees 4.58 eV. The atoms then move, by 2.7 amu^½ Å in mass-weighted distance, and give 1.41 eV to phonons, so the emission peaks at 3.18 eV. Of that relaxation, 0.44 eV is the correction for the cell's size, mostly for the ions' polarisation beyond it. The motion and its forces are only those within the cell. By the forces that set off that motion, the phonons' mean energy is 53 meV, and so the Huang–Rhys factor is 27. That makes the band 0.64 eV wide at half its height in the cold, and 0.73 eV at 300 K. The two states' parabolas cross 1.8 eV up, which is the classical barrier to capture without light. Any error in HSE06's gap passes into these energies. This capture is at the level (0/−1), 2.06 eV above the valence-band top and 4.58 eV below the conduction-band bottom. That isn't among the levels above, since the state at a charge of 0 misses being stable by 0.42 eV where it comes nearest. In that state, with one unpaired electron and 79% of the atoms' spin on one S and one O, it has 3 O at 2.54 to 2.92 Å, 4 Y at 2.57 to 2.68 Å and 3 F at 2.73 to 2.77 Å, where F had 4 Y at 2.43 Å, 3 F at 2.59 Å and 3 O at 2.72 Å.", "At a charge of +5 the correction for the cell's size is 3.1 eV. It takes the charge as a point, and hasn't been tested here at so high a charge, so what rests on that state is less sure than usual.", "HSE06 often makes so wide a gap too narrow, by a few tenths of an eV or, in the widest, by over 2 eV, so levels may lie further from one edge or both than is given, and one just inside the true gap may be missed."], "on DD-RSH-CAM": ["Our DFT code then relaxed the perfect cell and seven of the defect's structures in DD-RSH-CAM, on the same lattice. The perfect cell's atoms moved by up to 0.01 Å, which gained 0.02 eV, and the defect's structures were given the same moves beforehand. The valence-band top and the gap of 8.52 eV are DD-RSH-CAM's by our DFT code for the crystal's own cell, whose atoms were relaxed likewise, but on a k-mesh and with its symmetry kept. That hardly changed the gap. DD-RSH-CAM's share of exact exchange falls from 100% at short range to 31% at long range, which is the inverse of the crystal's electronic permittivity, and is half way between at 0.3 Å.", "At each structure's end our DFT code searched for a lower electronic state, with the net spin free. The atoms were held in that search, so it can miss a state that is lower only once they have moved. For the states that count it found none more than 0.03 eV lower.", "With r²SCAN, VASP also relaxed the states that are stable or nearly so in a larger supercell, of 132 atoms whose images lie 12.8 Å apart, and corrected them likewise. That changed their energies by −0.11 eV at +5, −0.03 eV at +4, −0.13 eV at +3, −0.01 eV at +2, −0.03 eV at +1, −0.03 eV at 0 and −0.11 eV at −1. DD-RSH-CAM wasn't run in that cell, and its energies at those charges are given the same changes. Any other charge takes the change of the nearest one that was repeated.", "As the Fermi level rises through the gap, the defect's charge goes from +5 to +1, then −1. (+5/+1) lies 3.35 eV above the valence-band top and 5.17 eV below the conduction-band bottom. It takes more than one electron at once (negative U), and there the charge +4 lies 1.16 eV higher, +3 lies 0.05 eV higher and +2 lies 0.88 eV higher. (+1/−1) lies 3.64 eV above the valence-band top and 4.89 eV below the conduction-band bottom. It takes more than one electron at once (negative U), and there the charge 0 lies 0.48 eV higher.", "Counting from the valence-band top, the study from r²SCAN's energies, in HSE06's gap of 6.6 eV, has (+5/+3) at 1.90 eV; (+3/+1) at 1.90 eV; (+1/−1) at 2.39 eV. That puts (+5/+3) 4.74 eV, (+3/+1) 4.73 eV and (+1/−1) 4.25 eV below HSE06's conduction-band bottom.", "At a charge of −1, it has 4 Y at 2.53 to 2.57 Å, 3 F at 2.78 Å and 3 O at 2.89 to 2.93 Å, where F had 4 Y at 2.43 Å, 3 F at 2.59 Å and 3 O at 2.72 Å. At a charge of +1, it has 1 O at 1.69 Å, 2 Y at 2.50 Å and 2 F at 2.72 to 2.76 Å, where F had 4 Y at 2.43 Å, 3 F at 2.59 Å and 3 O at 2.72 Å (of which 2 Y are now 2.82 to 2.98 Å away, 2 O are now 3.04 Å away and 1 F is now 2.89 Å away), and lies 0.7 Å off the site. At a charge of +5, it has 4 O at 1.52 to 2.82 Å, where F had 4 Y at 2.43 Å, 3 F at 2.59 Å and 3 O at 2.72 Å (of which 4 Y are now 2.69 to 4.73 Å away and 3 F are now 3.99 to 4.20 Å away), and lies 2.2 Å off the site, and 2 O atoms have moved 0.8 to 0.9 Å towards the defect's site.", "At a charge of +3 it can rearrange, but the best such structure that was found misses being stable by 0.05 eV where it comes nearest: it has 2 O at 1.58 Å, 1 Y at 2.60 Å and 2 F at 2.75 to 2.79 Å, where F had 4 Y at 2.43 Å, 3 F at 2.59 Å and 3 O at 2.72 Å (of which 3 Y are now 2.68 to 2.85 Å away, 1 O is now 2.97 Å away and 1 F is now 2.83 Å away), and lies 0.3 Å off the site, and 2 O atoms have moved 0.8 to 1.1 Å towards the defect's site.", "The defect's own relaxation in DD-RSH-CAM gained 0.18 eV at +5, 0.15 eV at +4, 0.11 eV at +3, 0.09 eV at +2, 0.04 eV at +1, 0.04 eV at 0 and 0.02 eV at −1.", "The following capture's numbers are only for information, and aren't settled, since one of its two states isn't counted as stable. At a charge of 0 the defect can capture an electron from the conduction-band bottom, which frees 5.36 eV. The atoms then move, by 3.0 amu^½ Å in mass-weighted distance, and give 1.59 eV to phonons, so the emission peaks at 3.77 eV. Of that relaxation, 0.46 eV is the correction for the cell's size, mostly for the ions' polarisation beyond it. The motion and its forces are only those within the cell. By the forces that set off that motion, the phonons' mean energy is 53 meV, and so the Huang–Rhys factor is 30. That makes the band 0.69 eV wide at half its height in the cold, and 0.78 eV at 300 K. The two states' parabolas cross 2.2 eV up, which is the classical barrier to capture without light. Any error in DD-RSH-CAM's gap passes into these energies. This capture is at the level (0/−1), 3.16 eV above the valence-band top and 5.36 eV below the conduction-band bottom. That isn't among the levels above, since the state at a charge of 0 misses being stable by 0.48 eV where it comes nearest. In that state, with one unpaired electron and 84% of the atoms' spin on one S and one O, it has 3 O at 2.48 to 2.96 Å, 4 Y at 2.56 to 2.70 Å and 3 F at 2.74 to 2.83 Å, where F had 4 Y at 2.43 Å, 3 F at 2.59 Å and 3 O at 2.72 Å.", "At a charge of +5 the correction for the cell's size is 3.2 eV. It takes the charge as a point, and hasn't been tested here at so high a charge, so what rests on that state is less sure than usual.", "In our tests on oxides of Zn, Cd or main-group metals, DD-RSH-CAM's gap was usually wider than the measured one, in nine of them by 0.7 eV on average. So this gap may be too wide, and levels may lie nearer one edge or both than is given."]}, "run_times": ["HSE06 single point, with a search for lower states, in our DFT code, 2 runs (66 atoms): 149 to 251 s each on 8 vCPUs (AMD EPYC).", "HSE06 relaxation, with a search for lower states, in our DFT code, 8 runs (66 atoms): 174 to 1,420 s each on 8 vCPUs (AMD EPYC, Intel Xeon).", "HSE06 band edges of the host in our DFT code (6 atoms): 12 s on 16 vCPUs (AMD EPYC).", "HSE06 relaxation of the host's own cell in our DFT code (6 atoms): 43 s on 8 vCPUs (AMD EPYC).", "HSE06 band edges of the host in our DFT code (6 atoms): 22 s on 8 vCPUs (AMD EPYC).", "DD-RSH-CAM single point, with a search for lower states, in our DFT code, 2 runs (66 atoms): 255 to 415 s each on 8 vCPUs (AMD EPYC).", "DD-RSH-CAM relaxation, with a search for lower states, in our DFT code, 8 runs (66 atoms): 368 to 2,500 s each on 8 vCPUs (AMD EPYC, Intel Xeon).", "DD-RSH-CAM band edges of the host in our DFT code (6 atoms): 27 s on 16 vCPUs (AMD EPYC).", "DD-RSH-CAM relaxation of the host's own cell in our DFT code (6 atoms): 59 s on 8 vCPUs (AMD EPYC).", "DD-RSH-CAM band edges of the host in our DFT code (6 atoms): 104 s on 8 vCPUs (Intel Xeon).", "HSE06 single point of a reference in our DFT code, 2 runs (2 to 32 atoms): 5 to 114 s each on 8 vCPUs (AMD EPYC).", "r²SCAN single point, with a search for lower states, in our DFT code, 5 runs (66 atoms): 31 to 92 s each on 8 vCPUs (AMD EPYC, Intel Xeon).", "r²SCAN single point of a reference in our DFT code, 2 runs (2 to 32 atoms): 5 to 18 s each on 8 vCPUs (AMD EPYC, Intel Xeon).", "G₀W₀ of the host in our DFT code (6 atoms): 42 s on 16 vCPUs (AMD EPYC).", "G₀W₀ of a doped supercell in our DFT code, 4 runs (66 atoms): 50 to 162 s each on 16 vCPUs (AMD EPYC, Intel Xeon)."]}